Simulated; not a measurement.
{"formula": "MgB", "space_group": "R-3m", "property": "relaxed structure and formation energy", "method": {"name": "r²SCAN+rVV10", "program": "dft", "known_error": "On layered crystals in our tests, it missed measured formation enthalpies by 0.08 eV per atom and volumes by 1.9% on average. Its competing phases and elements may have used any of our builds. Put on one zero, their energies agreed within 0.13 meV per atom in nine of ten, but about one magnetic run in fifty ended in another state."}, "notes": ["A learned potential took the relaxation's first steps, and DFT finished it. No distortion of lower symmetry was looked for, except any that an order of spins or orbitals brings, so the crystal may be unstable against one.", "The hull is built from a list of measured and predicted phases of these elements, in the same method. Most of those were relaxed by a learned potential and then loosely by DFT, which in a few left the potential's cell as it was.", "The states at the Fermi level are averaged over about 0.1 eV.", "The formation energy is relative to hcp Mg and α-rhombohedral B.", "Our list of phases has no other structure of this formula, so none was compared."], "values": {"formation_energy_eV_per_atom": -0.126, "energy_above_hull_meV_per_atom": 14, "cohesive_energy_eV_per_atom": 4.18, "band_gap_eV": 0.0, "states_at_fermi_level_per_eV_per_atom": 0.23, "unenhanced_sommerfeld_coefficient_mJ_per_K2_per_mol_of_atoms": 0.53, "density_g_per_cm3": 2.32, "volume_Å3_per_atom": 12.57, "magnetic_order": "none", "dimensions_of_bonding": 2, "is_polar": false, "nearest_neighbours_Å": {"B–B": 1.8, "Mg–B": 2.45}, "neighbours": {"Mg": "6 B at 2.45 Å and 9 Mg (6 at 3.12 and 3 at 3.20 Å)", "B": "3 B at 1.80 Å and 6 Mg at 2.45 Å"}, "lowest_mixture_of_other_formulas": [{"formula": "MgB2", "space_group": "P6/mmm", "share_of_atoms": 0.75, "formation_energy_eV_per_atom": -0.187, "structure_is_from": "the Materials Project"}, {"formula": "Mg", "share_of_atoms": 0.25}], "energy_above_that_mixture_meV_per_atom": 14}, "structure": {"cell": {"a": 3.12, "c": 17.9}, "sites": [["Mg", "6c", 0, 0, 0.0927], ["B", "6c", 0, 0, 0.3331]], "relaxed_in": "r²SCAN+rVV10", "before_relaxation": {"source": "a calculated one from the Alexandria database", "space_group": "R-3m", "cell": {"a": 3.121, "c": 18.038}, "sites": [["Mg", "6c", 0, 0, 0.0934], ["B", "6c", 0, 0, 0.3332]]}}, "notes_on_the_results": {"notes": ["The strongest bonds, judged by their lengths, form layers, and the shortest contact between those is Mg–Mg at 3.20 Å.", "The relaxed crystal is itself among the listed phases, one from Alexandria.", "No moments survive from a start with parallel spins.", "Its electrons could fill whole bands, but these overlap the next by at least 1.06 eV."]}, "run_times": {"relaxation_and_ground_state": ["The learned potential PET-MAD, first guess at the structure, which DFT may not use (4 atoms): 14 s on 4 vCPUs (AMD EPYC).", "r²SCAN+rVV10 single point, 3 runs (4 atoms): from 5 s (256 k-points, spin-polarised) to 7 s (722 k-points, light settings) on 4 vCPUs (Intel Xeon), summing to 17 s.", "r²SCAN+rVV10 relaxation, 2 runs (4 atoms, 6 steps): 9 s (864 k-points) and 75 s (4,624 k-points) on 4 vCPUs.", "r²SCAN+rVV10 single point with band energies (4 atoms, 1,323 k-points, bands at 438 k-points): 7 s on 4 vCPUs (Intel Xeon 6975P-C).", "Together these used 8.1 vCPU-minutes."]}}